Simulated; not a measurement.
{"formula": "ZnMnS2", "space_group": "P3m1", "property": "magnetic ground state among collinear orders", "method": {"name": "r²SCAN", "program": "dft", "known_error": "On insulators without a U in our tests, it told rightly whether a magnet has a net moment or is an antiferromagnet in 124 of 135, missed measured ordered moments by 0.4 μB on average, and gave an order to 9 of 22 that really have none. Its competing phases and elements may have used one too. Put on one zero, their energies agreed within 0.13 meV per atom in nine of ten, but about one magnetic run in fifty ended in another state."}, "notes": ["The moments are spins alone, and a site's is that within a sphere whose radius is about 0.4 of its atom's shortest bond."], "caution": "Some of these results are doubtful; see the notes after them.", "structure": {"cell": {"a": 3.851, "c": 6.393}, "sites": [["Zn", "1a", 0, 0, 0], ["Mn", "1b", "1/3", "2/3", 0.4988], ["S", "1a", 0, 0, 0.6338], ["S", "1b", "1/3", "2/3", 0.1204]], "relaxed_in": "r²SCAN", "starting_structure": "a calculated one from the Materials Project"}, "values": {"magnetic_order": "antiferromagnetic", "kind_of_order_is_decided_in_this_method": true, "net_moment_μB_per_formula_unit": 0.0, "site_moments_μB": {"Mn": [4.11, -4.11]}, "list_of_orders": [{"order": "the ground state's order (spins opposed in 2/3 of the Mn–Mn pairs at 3.89 Å, none at 6.39 Å and 1/3 at 6.73 Å)", "energy_meV_per_magnetic_atom": -119}, {"order": "spins opposed in 2/3 of the Mn–Mn pairs at 3.89 Å, half at 6.39 Å and 1/3 at 6.73 Å", "energy_meV_per_magnetic_atom": -119}, {"order": "spins opposed in 2/3 of the Mn–Mn pairs at 3.89 Å, all at 6.39 Å and 1/3 at 6.73 Å", "energy_meV_per_magnetic_atom": -118}, {"order": "spins opposed in 2/3 of the Mn–Mn pairs at 3.89 Å, none at 6.39 Å and 2/3 at 6.73 Å", "energy_meV_per_magnetic_atom": -117}, {"order": "parallel spins", "energy_meV_per_magnetic_atom": 0}]}, "ground_state": {"method": "r²SCAN", "program": "dft", "energy_above_hull_meV_per_atom": 17}, "notes_on_the_results": {"notes": ["By their coarse meshes of k-points, the list's energies can be several meV off.", "Spins are opposed in 2/3 of the Mn–Mn pairs at 3.85 Å. The spins form (110) layers 1.9 Å apart, two up and two down.", "This is the lowest state found from eight collinear starts. The list's distances and energies, per Mn, are from rougher runs with fewer k-points, on the structure relaxed from parallel spins. With the two compared states relaxed and with the full k-points, this state lies 130 meV per Mn below parallel spins. The list leaves out further states, from −116 up.", "By our own fit to the orders' energies, the Mn–Mn pairs at 3.89 Å favour opposed spins, yet this order has 1/3 of them parallel. So a non-collinear order, which this search leaves out, is likely to be lower.", "In its magnetic order, a distortion strains the crystal by up to 0.2% and shifts atoms by up to 0.02 Å, which is averaged out in the structure that is given. Before that averaging, Mn has 4 S at 2.37 to 2.42 Å.", "Without a U, the gap in r²SCAN of a compound with moments on an open d shell can be several times too narrow."]}}